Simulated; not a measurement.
{"formula": "Fe9ZnGe2", "space_group": "I4/mmm", "property": "magnetic moments under pressure", "method": {"name": "r²SCAN, from cells of slightly less and more volume with the shape and atoms relaxed, at 0 K", "program": "dft", "known_error": "In our tests of r²SCAN on three strongly magnetic metals, the net moment's fall with pressure was within 12% of the measured one in two of them, but three times too small in YFe₂, and in 29 crystals whose d ln m/d ln V was 1 or more, another meta-GGA found no magnetic order in half, and typically differed by a factor of two in the rest."}, "notes": ["The remaining notes are on the crystal's structure and ground state.", "r²SCAN puts the magnetic metals Cr, Fe and Co too low in energy beside many of their compounds, so one that has been made can seem unstable, most of all where that element is among its competing phases.", "r²SCAN can give a metal moments that are too large, or that the real one lacks, and can choose the wrong order."], "values": {"log_moment_slope_with_log_volume": 0.75, "hydrostatic_bulk_modulus_GPa": 155}, "structure": {"cell": {"a": 3.796, "c": 20.159}, "sites": [["Fe", "2a", 0, 0, 0], ["Fe", "4d", 0, 0.5, 0.25], ["Fe", "4e", 0, 0, 0.3326], ["Fe", "8g", 0, 0.5, 0.0832], ["Zn", "2b", 0, 0, 0.5], ["Ge", "4e", 0, 0, 0.1667]], "relaxed_in": "r²SCAN", "starting_structure": "a calculated one, made by putting other elements into a structure from the Materials Project or the Crystallography Open Database and relaxing it with the learned potential PET-OMat"}, "ground_state": {"method": "r²SCAN", "program": "dft", "energy_above_hull_meV_per_atom": 51, "magnetic_order": "ferromagnetic"}, "notes_on_the_results": {"notes": ["With 2% less and more volume (steps of 0.02 in ln V), and the shape and atoms relaxed, in the same magnetic order, the pressure changes by +3.29 and −2.91 GPa, which is a bulk modulus of 155 GPa. Each 1% of volume changes a by 0.19% and c by 0.61%.", "The integral of the spin density's size, which is 2.13 μB per atom, changes by −1.49% when squeezed and by +1.50% when stretched, so d ln m/d ln V is 0.75. The net moment changes by −0.306 and +0.319 μB per formula unit."]}, "run_times": {"this_property": ["r²SCAN relaxation in a fixed cell, 7 runs (12 atoms, 675 k-points, spin-polarised): from 12 s (1 step) to 75 s (4 steps) on 16 vCPUs, summing to 3.5 min."]}}